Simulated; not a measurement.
{"formula": "RbZnPO4", "space_group": "P2_1", "property": "orbital make-up of the electronic states", "method": {"name": "r²SCAN, with Löwdin's projections of the states", "program": "our DFT code", "known_error": "In our tests on 61 crystals, our DFT code and VASP agreed within 0.05 eV on a centre and 1 point on a share nine times in ten, but another choice of orbitals often changes a share by 10 to 60% of itself, and typically moves a centre by 0.1 eV, or by 0.3 for an early metal's d and 0.7 for a metal's p."}, "notes": ["Our DFT code projects the states on free atoms' orbitals, made orthogonal by Löwdin's method, and our own script averages over energy, so counts and shares are approximate.", "A shell's centre is the mean energy of the middle 80% of its filled states, over all its element's atoms, and its marks are the means around their 10% and 90% points. Its count includes its share of the bonds, so a formally empty shell has one too.", "What a shell has below the lowest energy that is counted, as in the 2s bands of N, O and F, is left out, so its count can be short.", "In our tests against measurement (in arXiv:1505.05245 and arXiv:2007.11150), r²SCAN put the d states of Zn and Cd 1.6 to 3.2 eV too high.", "Energies are from the valence-band top, and states are counted down to −12 eV, or −17 for Rb 4p and Zn 3d. A shell may have gaps between its marks, so its centre is a mean and needn't be a level. Weight in a distant band can pull a mark far out, and the centre too.", "The shares of the highest filled and the lowest empty state are means over any states that are degenerate with them. Those within 0.3 eV can differ, since a flatter band nearby can outweigh that state.", "These states are calculated without spin–orbit coupling, which would split Rb 4p.", "The remaining notes are on the crystal's structure and ground state.", "The gap in r²SCAN is typically 20 to 30% too narrow, by our tests."], "caution": "Some of these results are doubtful; see the notes after them.", "structure": {"cell": {"a": 8.886, "b": 5.412, "c": 8.906, "beta": 90.34}, "sites": [["Rb", "2a", 0.0028, 0, 0.3124], ["Rb", "2a", 0.4902, 0.462, 0.801], ["Zn", "2a", 0.1706, 0.009, 0.9078], ["Zn", "2a", 0.3252, 0.465, 0.4233], ["P", "2a", 0.1906, 0.5066, 0.0985], ["P", "2a", 0.3063, 0.9729, 0.5785], ["O", "2a", 0.0333, 0.4761, 0.1682], ["O", "2a", 0.203, 0.3605, 0.9501], ["O", "2a", 0.221, 0.2157, 0.5439], ["O", "2a", 0.2239, 0.7606, 0.4961], ["O", "2a", 0.2236, 0.7831, 0.0693], ["O", "2a", 0.3095, 0.406, 0.2096], ["O", "2a", 0.3095, 0.9237, 0.7489], ["O", "2a", 0.4667, 0.998, 0.5192]], "relaxed_in": "r²SCAN", "starting_structure": "a calculated one from the Materials Project"}, "values": {"filled_shells": {"Rb 4p": {"electrons_per_atom": 6.0, "centre_eV": -8.73, "lower_mark_eV": -9.0, "upper_mark_eV": -8.2}, "Zn 3d": {"electrons_per_atom": 9.9, "centre_eV": -4.0, "lower_mark_eV": -5.7, "upper_mark_eV": -1.9}, "P 3p": {"electrons_per_atom": 1.1, "centre_eV": -4.95, "lower_mark_eV": -6.2, "upper_mark_eV": -2.4}, "O 2p": {"electrons_per_atom": 5.2, "centre_eV": -2.73, "lower_mark_eV": -6.4, "upper_mark_eV": -0.4}}, "shares_within_0.3_eV_of_the_valence_band_top_percent": {"O 2p": 91, "Zn 3d": 8, "the rest": 2}, "shares_within_0.3_eV_of_the_conduction_band_bottom_percent": {"O 2p": 4, "the rest": 95}, "shares_of_the_highest_filled_state_percent": {"O 2p": 95, "Zn 3d": 3, "the rest": 2}, "shares_of_the_lowest_empty_state_percent": {"O 2p": 3, "the rest": 97}}, "ground_state": {"method": "r²SCAN", "program": "our DFT code", "energy_above_hull_meV_per_atom": 0, "magnetic_order": "none"}, "notes_on_the_results": {"notes": ["The highest energy at which Rb 4p holds most of the states is −8.43 eV, and the next band begins 0.15 eV above that.", "The rest of the states lies in shells that aren't named, such as most elements' outer s, or in no orbital, as between the atoms. At the conduction-band bottom it is so large that the named shells are a poor description. Most metals' empty p shells aren't projected on, so their neighbours' counts and shares take in part of that weight."]}, "run_times": {"this_property": ["Our DFT code, r²SCAN single point with density of states (28 atoms, 45 k-points, 490-point k-mesh for the density of states): 2.9 min on 16 vCPUs (Intel Xeon)."]}}